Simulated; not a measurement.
{"title": "A matched pair for the selective deposition of HfO₂: HfCp(NMe₂)₃, with aniline as the inhibitor, on Ru(0001) and on HfO₂", "precursor": "HfCp(NMe₂)₃ [(cyclopentadienyl)tris(dimethylamido)hafnium]", "inhibitor": "aniline", "co-reactant": "H₂O [water]", "series": ["Selective deposition: each precursor, after aniline, on two surfaces. The first is bare Ru(0001), and the second is amorphous HfO₂ with 6.7 OH per nm²", "Selective deposition: HfCp(NMe₂)₃ [(cyclopentadienyl)tris(dimethylamido)hafnium], after each inhibitor, on two surfaces. The first is bare Ru(0001), and the second is amorphous HfO₂ with 6.7 OH per nm²"], "method": "Plane-wave PAW DFT, on periodic slabs. Learned potentials quenched any glass and proposed the poses and paths, and r²SCAN+rVV10 refined the lowest, so it gives the structures, bond lengths and charges. The other functionals' energies are single points on those structures, with hybrids only where the slab has a gap. A lower pose or path may exist, and only a few sorts of first reaction were searched. On a layer those were up to three sorts at what is left of the surface, and one attack on the inhibitor.", "known_errors": "Such calculations failed our test of whether they predict a measured selectivity. A kinetic rule, which we fixed beforehand, turned their energies into a call of growth on one surface, on the other, or with no selectivity. It was right for 22 of 50 published cases (44%), where always saying “no selectivity” is right for 25. Of the 25 selective cases it got 6 and had 3 backwards, and it called 9 of the other 25 selective. Where all the functionals agreed it was right for 19 of 38. On 24 further cases it got 11, as does that same guess. This tests the slabs, the energies and that rule together, and says nothing of any one energy's accuracy. The simpler comparisons of rates that are given here weren't tested themselves, and neither they nor the methods' agreement should be read as a forecast of whether or where a film grows. Each surface is one small, ideal patch, which is taken to stay as it is. A rate is that of the most reactive site that was found, however scarce, so a face with few such sites can seem as reactive as one with many. Steps, grain boundaries, dirt, later reactions, the precursor's decomposition in the gas and the growth of nuclei are left out, so a ratio of first steps' rates isn't a film's selectivity. This method's transition states missed our check against measurements: r²SCAN+rVV10 put 18 of 19, mostly of small molecules on silicon and metals, lower against the gas than experiments do, and was off by 0.38 eV on average (76% of their mean size, or 3.7 decades in a rate at 250 °C), and rev-vdW-DF2 by 0.30 eV (59%). A second check judged r²SCAN+rVV10's mean errors by pass marks that we fixed beforehand. Its measurements are mostly of small molecules, and its desorptions mostly of weakly bound ones, near 200 K. The 55 free-energy barriers to desorption from metals were 22% off, mostly too high, which passes, but is no better than guessing one value for all (rev-vdW-DF2 was 30% off, mostly too low, and misses). Without Au and Ag r²SCAN+rVV10's error is 32%, which would miss. The 31 on bare oxides and graphite were 18% off, which passes (rev-vdW-DF2 was 29% off, and misses). The 20 prefactors of desorption were 1.5 decades off, mostly too high, which only just passes, but is no better than guessing one value for all. The 16 free-energy barriers to a first reaction on metals were 26% off, mostly too low, which misses (rev-vdW-DF2 was 26% off, mostly too low, and misses). The 14 free-energy barriers to a layer's decomposition on metals were 51% off, mostly too high, which misses, and is no better than guessing one value for all (rev-vdW-DF2 was 50% off, and misses). The worst was four times too high, in a perfect layer that left its fragments no free site, and 3 more layers gave no value. The 10 chances that a precursor reacts at a collision were 4.2 decades off, too high in 8, which misses, and is no better than guessing one value for all (rev-vdW-DF2 was 4.0 decades off, too high in 8, and misses). About half of those references are our estimates from the dose that saturates a face, whereas the calculation is for its best site. The 12 chances that H₂ or CH₄ reacts at a collision with a metal were 1.6 decades off, too high in 12, which passes (rev-vdW-DF2 was 1.0 decades off, too high in 10, and passes). The 43 full layers' densities were 27% off, which misses. On metals the outcome was right for 42 of 43 molecules that react on heating, and 18 of 27 that leave whole, which misses. Another 5 of its slowest cases hadn't ended. No rate was checked for a precursor of Mo, Ru or Hf, on a native oxide, or for any precursor on a layer.", "definitions": "Energies are electronic ones, in eV, with no zero-point term. A binding energy, a top and a reaction energy count from the surface and the molecule apart, and are negative where they lie lower. A reaction's top is its highest saddle, or what stands in for one, and its products may lie higher still. Its barrier is that top above the whole molecule's bound state, as it's given. No barrier was searched between that state and the gas or a path's start, so the desorption barrier is taken as the binding's size. A reaction's values are those of the site where its path was followed, and its product may lie lower at another. A table of the fastest reaction's rates takes each method's own fastest at each temperature. But on a layer each reaction's way in from the gas was followed too, and gives the top where it's the harder step. A layer's loss counts from the intact layer, with any co-reactant apart. It's that of one of the better-held molecules, so a weaker one may go sooner, and the last ones later. A method that has no value for it is given r²SCAN+rVV10's in the fates. Those and the uptakes are a freshly dosed layer's, before any co-reactant. A star marks what is bound to the surface, and ·H a molecule or ligand that has taken up a hydrogen.", "rates": {"about": "Rates are by transition-state theory, from each named method's energies on r²SCAN+rVV10's structures, with a value for each temperature. The spread is the range of the methods' logarithms. rev-vdW-DF2 and optB88-vdW are close kin, so their agreement shows little. Gases are ideal, with their translation, rigid rotation, symmetry number and spin. Calculated vibrations are r²SCAN+rVV10's harmonic ones, of the whole molecule and of the surface's light atoms that it engages. A small imaginary one counts as real, and any under 50 cm⁻¹ is raised to that. Estimated vibrations come from a rule of ours, which turns a gas's rigid motions into soft vibrations and is fitted to calculated ones, so their prefactors are only typical ones. On 919 calculated states, most of them outside that fit, it misses the free energy's thermal part by 12% on average (about 13-fold in a rate at 280 °C), and by far more with bulky ligands, so it's shifted to match a like calculated state where there is one. For a bulky precursor that is bonded or reacting on an insulator's layer, that shift instead comes from fits of ours to how tightly its structure is held, made on about 4,000 calculated states. With each face left out in turn, they miss those states' thermal part by 5% on average (about threefold in a rate at 250 °C). They're less sure in the most crowded states, and at a top that is no saddle. On a conductor's layer the same fits are used, and are less sure, since they were made on insulators. They're corrected there by half of their mean miss on the clean face, for that precursor or else for others. Every site is taken to cover 0.2 nm², to match the calculated one, to ignore its neighbours and to trap each molecule that strikes it while it's empty. Desorption follows from that by detailed balance. “At once” marks a constant over kT/h, about 10¹³ s⁻¹, where this theory fails and no spread is given. A reaction's rate is how fast an unreacted site is converted for good, if that were its only reaction. A product can fall back until its by-product leaves, or until a further step uses it up, which is assumed to take a second. Only the time that a site spends unreacted is counted, so a rate can exceed that step's. A layer's group that leaves as a molecule counts as lost only once it's in the gas. An H atom that splits off an arriving molecule on a metal is assumed not to return. The rate includes the wait for a molecule, so it can't exceed the collisions, and methods that all reach that limit may still differ on the barrier. Tunnelling, other conformers and a weakly bound molecule's free gliding are left out, so the spread isn't the whole error. These are single steps on an ideal face, and not rates of growth.", "celsius": [150, 250, 350], "pressures_Pa": {"precursor": 10, "inhibitor": 100, "co-reactant": 100}}, "surfaces": {"Ru(0001)": {"is": "bare Ru(0001)", "work_function_eV": {"r²SCAN+rVV10": 5.15}}, "HfO₂": {"is": "amorphous HfO₂ with 6.7 OH per nm²", "note": "This is one patch of 1.2 nm² of one glass, whose sites differ from each other and from other patches'.", "slab's_band_edges_from_the_vacuum_eV": {"r²SCAN+rVV10": {"highest_filled": -5.69, "lowest_empty": -1.4}, "HSE06-D3(BJ)": {"highest_filled": -6.39, "lowest_empty": -1.07}}}}, "precursor_on_the_clean_surfaces": {"HfO₂": {"cell": "1.19 nm², 105 atoms before the gas, 1×1 k-points and 540 eV", "doubts": ["Some of these results are doubtful; see the notes after them."], "whole_molecule": {"held_by": "1 bond between its Hf and the face's O, 1 bond between its N and the face's Hf and 1 hydrogen bond between its N and the face's H", "shortest_distances_Å": {"its Hf to the face's O": 2.12, "its N to the face's Hf": 2.43}, "its_most_stretched_bond": "Hf–N, by 14%", "bader_charge_of_the_bound_molecule_e": 0.07, "binding_energy_eV": {"r²SCAN+rVV10": -1.75, "rev-vdW-DF2": -1.42, "optB88-vdW": -1.76, "HSE06-D3(BJ)": -1.78, "ωB97M-V": -1.88, "spread": "0.46 eV (26%)"}, "vibrations": "calculated"}, "fastest_reaction_by_r²SCAN+rVV10_at_250_C": {"equation": "O–H* + HfCp(NMe₂)₃ → O–Hf(C₅H₅)(NMe₂)₂* + HNMe₂", "doubts": ["Some of these results are doubtful; see the notes after them."], "sort": "exchange of its NMe₂ with the face's O–H", "lengths_at_its_top_Å": {"O–H, parting": 1.12, "H–N, forming": 1.45, "Hf–O, forming": 2.11}, "reaction_energy_with_the_by_product_in_the_gas_eV": {"r²SCAN+rVV10": -1.68, "rev-vdW-DF2": -1.4, "optB88-vdW": -1.63, "HSE06-D3(BJ)": -1.87, "ωB97M-V": -1.83, "spread": "0.47 eV (28%)"}, "the_same_with_the_product_settled_to_a_lower_form_which_the_rates_do_not_use_eV": {"r²SCAN+rVV10": -1.89, "rev-vdW-DF2": -1.62, "optB88-vdW": -1.85, "HSE06-D3(BJ)": -2.09, "ωB97M-V": -2.02, "spread": "0.47 eV (25%)"}, "desorption_barrier_of_the_by_product_eV": {"r²SCAN+rVV10": 0.79, "rev-vdW-DF2": 0.63, "optB88-vdW": 0.79, "HSE06-D3(BJ)": 0.6, "ωB97M-V": 0.87, "spread": "0.27 eV (34%)"}, "vibrations": "calculated", "log10_prefactor_per_second_at_250_C": 12.5, "notes_on_the_results": {"doubts": ["Another proposed path, which might be lower, came to nothing in DFT."]}}, "other_reactions": [{"equation": "HfCp(NMe₂)₃ → Hf(C₅H₅)(NMe₂)₂* + NMe₂*", "doubts": ["Some of these results are doubtful; see the notes after them."], "notes_on_the_results": {"doubts": ["No barrier was found.", "At 250 °C its product mostly falls back.", "Its path starts from a shallow minimum 1.08 eV above the bound molecule in r²SCAN+rVV10, so a molecule that has settled needs at least that much.", "On its path the molecule comes near its periodic image, so the values include that contact.", "Its reaction energy is that of a lower form of the product, to which no way was calculated."]}}, {"equation": "O–H* + HfCp(NMe₂)₃ → O–Hf(NMe₂)₃* + CpH", "doubts": ["Some of these results are doubtful; see the notes after them."], "r²SCAN+rVV10": {"reaction_energy_with_the_by_product_in_the_gas_eV": -0.36, "the_same_with_the_product_settled_to_a_lower_form_which_the_rates_do_not_use_eV": -1.19}, "notes_on_the_results": {"doubts": ["On its path the molecule comes near its periodic image, so the values include that contact."]}}], "notes_on_the_results": {"doubts": ["The face has rearranged under the bound molecule, in that 1 of its Hf–O bonds parted. The binding includes that, and no barrier to it was searched for."]}}}, "inhibitor_on_the_clean_surfaces": {"Ru(0001)": {"cell": "1.01 nm², 64 atoms before the gas, 3×3 k-points and 510 eV", "whole_molecule": {"held_by": "3 bonds between its C and the face's Ru and 1 bond between its N and the face's Ru", "shortest_distances_Å": {"its C to the face's Ru": 2.15, "its N to the face's Ru": 2.21}, "its_most_stretched_bond": "C–C, by 4%", "bader_charge_of_the_bound_molecule_e": -0.29, "binding_energy_eV": {"r²SCAN+rVV10": -3.48, "rev-vdW-DF2": -3.03, "optB88-vdW": -2.75, "spread": "0.73 eV (21%)"}, "vibrations": "calculated", "desorption": {"log10_prefactor_per_second_at_250_C": 19.0, "log10_rate_constant_per_second": {"r²SCAN+rVV10": [-22.2, -14.3, -8.9], "rev-vdW-DF2": [-16.8, -10.0, -5.3], "optB88-vdW": [-13.5, -7.2, -3.0], "spread": [8.7, 7.1, 5.9]}}}, "fastest_reaction_by_r²SCAN+rVV10_at_250_C": {"equation": "aniline → NHPh* + H*, by N–H scission", "doubts": ["Some of these results are doubtful; see the notes after them."], "sort": "scission of its N–H bond", "lengths_at_its_top_Å": {"N–H, parting": 1.45}, "bader_charge_of_the_gas's_atoms_at_its_end_e": -1.01, "barrier_eV": {"r²SCAN+rVV10": 0.95, "rev-vdW-DF2": 0.91, "optB88-vdW": 0.94, "spread": "0.04 eV (4%)"}, "top_eV": {"r²SCAN+rVV10": -2.53, "rev-vdW-DF2": -2.12, "optB88-vdW": -1.8, "spread": "0.73 eV (29%)"}, "reaction_energy_eV": {"r²SCAN+rVV10": -3.47, "rev-vdW-DF2": -3.03, "optB88-vdW": -2.73, "spread": "0.74 eV (21%)"}, "vibrations": "calculated and estimated", "log10_prefactor_per_second_at_250_C": 13.3, "notes_on_the_results": {"doubts": ["By r²SCAN+rVV10 at 250 °C its H could return within a second, so its rate holds only if that H is carried off.", "Its reaction energy is that of a lower form of the product, to which no way was calculated."]}}, "log10_rate_of_the_fastest_reaction_per_site_per_second": {"r²SCAN+rVV10": [4.1, 5.3, 5.3], "rev-vdW-DF2": [4.6, 5.3, 5.3], "optB88-vdW": [4.2, 5.3, 5.3], "spread": [0.5, 0.0, 0.0]}, "other_reactions": [{"equation": "aniline → C₆H₆N* + H*, by C–H scission", "r²SCAN+rVV10": {"reaction_energy_eV": -3.14}}]}, "HfO₂": {"cell": "1.19 nm², 105 atoms before the gas, 1×1 k-points and 540 eV", "whole_molecule": {"held_by": "1 bond between its N and the face's Hf and 1 hydrogen bond between its H and the face's O", "shortest_distances_Å": {"its N to the face's Hf": 2.45, "its H to the face's O": 1.93}, "bader_charge_of_the_bound_molecule_e": 0.05, "binding_energy_eV": {"r²SCAN+rVV10": -1.4, "rev-vdW-DF2": -1.18, "optB88-vdW": -1.42, "HSE06-D3(BJ)": -1.54}, "vibrations": "calculated", "desorption": {"log10_prefactor_per_second_at_250_C": 18.3, "log10_rate_constant_per_second": {"r²SCAN+rVV10": [3.1, 6.0, 8.0], "rev-vdW-DF2": [5.7, 8.1, 9.7], "optB88-vdW": [2.8, 5.8, 7.8], "HSE06-D3(BJ)": [1.4, 4.7, 6.9], "ωB97M-V": [1.9, 5.1, 7.2], "spread": [4.3, 3.4, 2.8]}}}, "fastest_reaction_by_r²SCAN+rVV10_at_250_C": {"equation": "OH* + aniline → NHPh* + H₂O", "sort": "condensation of its N–H with the face's O–H group", "lengths_at_its_top_Å": {"N–H, parting": 1.44, "H–O, forming": 1.11, "Hf–N, forming": 2.28}, "barrier_eV": {"r²SCAN+rVV10": 1.07, "rev-vdW-DF2": 1.0, "optB88-vdW": 1.08, "HSE06-D3(BJ)": 1.08, "ωB97M-V": 1.2, "spread": "0.20 eV (19%)"}, "top_eV": {"r²SCAN+rVV10": -0.33, "rev-vdW-DF2": -0.18, "optB88-vdW": -0.34, "HSE06-D3(BJ)": -0.45, "ωB97M-V": -0.29, "spread": "0.27 eV (82%)"}, "reaction_energy_with_the_by_product_in_the_gas_eV": {"r²SCAN+rVV10": 0.28, "rev-vdW-DF2": 0.39, "optB88-vdW": 0.29, "HSE06-D3(BJ)": 0.1, "ωB97M-V": 0.25, "spread": "0.29 eV (104%)"}, "desorption_barrier_of_the_by_product_eV": {"r²SCAN+rVV10": 0.63, "rev-vdW-DF2": 0.58, "optB88-vdW": 0.65, "HSE06-D3(BJ)": 0.58, "ωB97M-V": 0.6, "spread": "0.07 eV (11%)"}, "vibrations": "calculated", "log10_prefactor_per_second_at_250_C": 13.2}, "log10_rate_of_the_fastest_reaction_per_site_per_second": {"rev-vdW-DF2": [-0.7, 0.3, 0.8], "optB88-vdW": [-1.9, 1.1], "HSE06-D3(BJ)": [-0.9, 2.4, 3.2], "ωB97M-V": [-2.3, 1.2, 2.0]}, "other_reactions": [{"equation": "aniline → aniline*, which only swaps a proton with the face", "doubts": ["Some of these results are doubtful; see the notes after them."], "r²SCAN+rVV10": {"reaction_energy_eV": -1.37}, "notes_on_the_results": {"doubts": ["At 250 °C its product mostly falls back.", "Its saddle is very loose, or another motion's.", "Bonds other than its own changed too, and the energies include that.", "Its product is the whole molecule again, so its energy is no scission's, and its rate is only that of the swap."]}}]}}, "inhibitor_layers": {"Ru(0001)": {"form": "a layer of C₆H₆N from aniline, held by N–Ru and C–Ru bonds (aniline → C₆H₆N* + ½ H₂)", "molecules_in_the_cell": 3, "molecules_per_nm2": 1.9, "height_Å": 2.6, "bonds_to_the_face": {"N–Ru": {"for_each_molecule": 1.0, "mean_Å": 2.14}, "C–Ru": {"for_each_molecule": 4.7, "mean_Å": 2.28}}, "share_of_the_face_hidden_from_above": 0.74, "widest_opening_from_above_Å": 3.6, "widest_opening_with_one_missing_Å": 6.8, "energy_of_adding_the_first_eV": {"r²SCAN+rVV10": -2.85, "rev-vdW-DF2": -2.47, "optB88-vdW": -2.26, "spread": "0.59 eV (21%)"}, "loss_by_H₂O": {"equation": "C₆H₆N* + H₂O → aniline + OH*", "doubts": ["Some of these results are doubtful; see the notes after them."], "top_eV": {"rev-vdW-DF2": -0.77, "optB88-vdW": -0.76}, "note": "In r²SCAN+rVV10 its top is crossed far faster than this, and the rate is set by the escape of what leaves.", "reaction_energy_with_the_by_product_adsorbed_eV": {"rev-vdW-DF2": -0.86, "optB88-vdW": -0.87}, "reaction_energy_with_the_by_product_in_the_gas_eV": {"r²SCAN+rVV10": 2.12, "rev-vdW-DF2": 1.84, "optB88-vdW": 1.59, "spread": "0.53 eV (25%)"}, "the_same_with_the_product_settled_to_a_lower_form_which_the_rates_do_not_use_eV": {"r²SCAN+rVV10": 1.93, "rev-vdW-DF2": 1.71}, "vibrations": "calculated", "notes_on_the_results": {"doubts": ["The layer is crowded, in that its weakest molecule gains 0.5 eV less than a lone one in r²SCAN+rVV10. Any one molecule's loss can relieve that, so a fast loss may only thin the layer."]}}}, "HfO₂": {"form": "a layer of C₆H₆N from aniline, held by N–Hf bonds, in place of some of the face's OH (aniline + OH* → C₆H₆N* + H₂O)", "molecules_in_the_cell": 5, "molecules_per_nm2": 4.2, "height_Å": 4.2, "bonds_to_the_face": {"N–Hf": {"for_each_molecule": 1.6, "mean_Å": 2.26}}, "share_of_the_face_hidden_from_above": 0.95, "widest_opening_from_above_Å": 1.2, "widest_opening_with_one_missing_Å": 2.3, "face's_protons_left_in_the_cell": {"O–H": 3}, "energy_of_adding_the_first_eV": {"r²SCAN+rVV10": 0.23, "rev-vdW-DF2": 0.34, "optB88-vdW": 0.24, "HSE06-D3(BJ)": 0.04, "ωB97M-V": 0.19, "spread": "0.30 eV (130%)"}, "loss_by_heat": {"equation": "C₆H₆N* + H* → aniline", "doubts": ["Some of these results are doubtful; see the notes after them."], "top_eV": {"r²SCAN+rVV10": 0.67, "rev-vdW-DF2": 0.63, "optB88-vdW": 0.62, "HSE06-D3(BJ)": 0.66, "ωB97M-V": 0.67, "spread": "0.05 eV (7%)"}, "reaction_energy_with_the_by_product_in_the_gas_eV": {"r²SCAN+rVV10": 1.11, "rev-vdW-DF2": 0.84, "optB88-vdW": 1.06, "HSE06-D3(BJ)": 1.26, "ωB97M-V": 1.13, "spread": "0.42 eV (38%)"}, "vibrations": "calculated and estimated", "log10_rate_per_molecule_per_second": {"r²SCAN+rVV10": [4.8, 6.9], "rev-vdW-DF2": [4.3, 6.7, 8.0], "optB88-vdW": [0.9, 4.2, 6.4], "HSE06-D3(BJ)": [0.2, 3.6, 5.9], "ωB97M-V": [0.3, 3.7, 6.0]}, "notes_on_the_results": {"doubts": ["A stretch of its way has no located saddle, and a higher one may lie there.", "Its top has no imaginary vibration among the atoms that were moved, so it's very flat, or needs more of the face to move.", "The layer is crowded, in that its weakest molecule gains 0.5 eV less than a lone one in r²SCAN+rVV10. Any one molecule's loss can relieve that, so a fast loss may only thin the layer."]}}, "loss_by_H₂O": {"equation": "C₆H₆N* + H₂O → aniline + OH*", "doubts": ["Some of these results are doubtful; see the notes after them."], "top_eV": {"r²SCAN+rVV10": -0.38, "rev-vdW-DF2": -0.27, "optB88-vdW": -0.34, "HSE06-D3(BJ)": -0.22, "ωB97M-V": -0.27, "spread": "0.16 eV (42%)"}, "reaction_energy_with_the_by_product_in_the_gas_eV": {"r²SCAN+rVV10": -0.2, "rev-vdW-DF2": -0.23, "optB88-vdW": -0.03, "HSE06-D3(BJ)": 0.04, "ωB97M-V": -0.04, "spread": "0.27 eV (135%)"}, "vibrations": "calculated", "notes_on_the_results": {"doubts": ["A stretch of its way has no located saddle, and a higher one may lie there.", "One of its bonds parts where no saddle was located, so its saddle is that of another stage.", "The layer is crowded, in that its weakest molecule gains 0.5 eV less than a lone one in r²SCAN+rVV10. Any one molecule's loss can relieve that, so a fast loss may only thin the layer."]}}, "notes_on_the_results": {"doubts": ["At 200 °C, with the inhibitor at 100 Pa and what it gives off at 0.1 Pa, this layer's free energy is about 1.2 eV a cell above that of the clean face, by r²SCAN+rVV10 and a lone molecule's thermal terms. So it would fill only with more of the inhibitor, or less of that gas."]}}}, "precursor_on_a_full_layer": {"Ru(0001)": {"cell": "1.57 nm², with 139 atoms in the slab and its layer, 2×2 k-points and a cutoff of 510 eV", "whole_molecule": {"held_by": "no bond or hydrogen bond, going by distances", "shortest_distances_Å": {"its H to the face's Ru": 2.74}, "height_of_its_Hf_above_the_undisturbed_layer's_highest_heavy_atom_Å": 3.3, "bader_charge_of_the_bound_molecule_e": -0.03, "binding_energy_eV": {"r²SCAN+rVV10": -1.16, "rev-vdW-DF2": -0.94, "optB88-vdW": -1.23, "spread": "0.29 eV (25%)"}, "vibrations": "estimated", "desorption": {"log10_prefactor_per_second_at_250_C": 19.1, "log10_rate_constant_per_second": {"r²SCAN+rVV10": [6.6, 9.0, 10.6], "rev-vdW-DF2": [9.2, 11.1, 12.4], "optB88-vdW": [5.7, 8.3, 10.0], "spread": [3.5, 2.8, 2.4]}}}, "fastest_reaction_by_r²SCAN+rVV10_at_250_C": {"equation": "HfCp(NMe₂)₃ → C₁₁H₂₂HfN₃* + H*, by C–H scission", "doubts": ["Some of these results are doubtful; see the notes after them."], "sort": "scission of one of its C–H bonds", "lengths_at_its_top_Å": {"C–H, parting": 1.47}, "barrier_eV": {"r²SCAN+rVV10": 0.56, "rev-vdW-DF2": 0.71, "optB88-vdW": 0.87, "spread": "0.31 eV (55%)"}, "top_eV": {"r²SCAN+rVV10": -0.6, "rev-vdW-DF2": -0.23, "optB88-vdW": -0.36, "spread": "0.37 eV (62%)"}, "reaction_energy_eV": {"r²SCAN+rVV10": -1.47, "rev-vdW-DF2": -1.05, "optB88-vdW": -1.17, "spread": "0.42 eV (29%)"}, "vibrations": "estimated", "log10_prefactor_per_second_at_250_C": 11.9, "notes_on_the_results": {"doubts": ["By r²SCAN+rVV10 at 250 °C its H could return within a second, so its rate holds only if that H is carried off."]}}, "log10_rate_of_the_fastest_reaction_per_site_per_second": {"r²SCAN+rVV10": [4.1, 3.3, 2.3], "rev-vdW-DF2": [0.7, -0.1, -0.6], "optB88-vdW": [2.2, 1.2, 0.4], "spread": [3.4, 3.4, 2.9]}, "other_reactions": [{"equation": "HfCp(NMe₂)₃ → Hf(C₅H₅)(NMe₂)₂* + NMe₂*", "doubts": ["Some of these results are doubtful; see the notes after them."], "r²SCAN+rVV10": {"reaction_energy_eV": -0.69}, "notes_on_the_results": {"doubts": ["Its saddle wasn't followed down to the reactants and the products."]}}, {"equation": "[C₆H₅N]H* + HfCp(NMe₂)₃ → [C₆H₅N]Hf(C₅H₅)(NMe₂)₂* + HNMe₂, where the inhibitor's group is in square brackets", "r²SCAN+rVV10": {"top_eV": -0.36, "reaction_energy_with_the_by_product_in_the_gas_eV": -0.77}}]}, "HfO₂": {"note": "These take the layer as given, though r²SCAN+rVV10 doesn't show it to stay at 150 or 250 or 350 °C.", "cell": "1.19 nm², with 160 atoms in the slab and its layer, 1×1 k-points and a cutoff of 540 eV", "not_searched": ["The clean face's reaction O–H* + HfCp(NMe₂)₃ → O–Hf(NMe₂)₃* + CpH wasn't searched here.", "The clean face's reaction HfCp(NMe₂)₃ → Hf(C₅H₅)(NMe₂)₂* + NMe₂* wasn't searched here."], "whole_molecule": {"held_by": "no bond or hydrogen bond, going by distances", "shortest_distances_Å": {"its C to an inhibitor's H": 2.63}, "height_of_its_Hf_above_the_undisturbed_layer's_highest_heavy_atom_Å": 1.8, "bader_charge_of_the_bound_molecule_e": 0.0, "binding_energy_eV": {"r²SCAN+rVV10": -0.73, "rev-vdW-DF2": -0.65, "optB88-vdW": -0.96, "HSE06-D3(BJ)": -0.79, "ωB97M-V": -0.85, "spread": "0.31 eV (42%)"}, "vibrations": "estimated", "desorption": {"log10_rate_constant_per_second": {"r²SCAN+rVV10": [11.8, "at once", "at once"], "rev-vdW-DF2": [12.7, "at once", "at once"], "optB88-vdW": [9.0, 11.0, 12.3], "HSE06-D3(BJ)": [11.0, 12.6, "at once"], "ωB97M-V": [10.3, 12.0, "at once"], "spread": [3.7, null, null]}}}, "fastest_reaction_by_r²SCAN+rVV10_at_250_C": {"equation": "O–H* + HfCp(NMe₂)₃ → O–Hf(C₅H₅)(NMe₂)₂* + HNMe₂", "doubts": ["Some of these results are doubtful; see the notes after them."], "sort": "exchange of its NMe₂ with the face's O–H", "lengths_at_its_top_Å": {"O–H, parting": 1.97, "H–N, forming": 1.03, "Hf–O, forming": 2.94}, "barrier_eV": {"r²SCAN+rVV10": 2.4, "rev-vdW-DF2": 2.3, "optB88-vdW": 2.15, "HSE06-D3(BJ)": 2.52, "ωB97M-V": 2.37, "spread": "0.37 eV (15%)"}, "top_eV": {"r²SCAN+rVV10": 1.67, "rev-vdW-DF2": 1.65, "optB88-vdW": 1.2, "HSE06-D3(BJ)": 1.73, "ωB97M-V": 1.53, "spread": "0.53 eV (32%)"}, "reaction_energy_with_the_by_product_in_the_gas_eV": {"r²SCAN+rVV10": 0.97, "rev-vdW-DF2": 0.95, "optB88-vdW": 0.61, "HSE06-D3(BJ)": 0.96, "ωB97M-V": 0.86, "spread": "0.36 eV (37%)"}, "vibrations": "estimated", "log10_prefactor_per_second_at_250_C": 9.7, "notes_on_the_results": {"doubts": ["Its saddle wasn't followed down to the reactants and the products.", "The search drew one of the face's own O atoms 2.9 Å up, and the energies include that. No barrier to that was calculated.", "The search drew one of the face's own O atoms 3.0 Å up in the products, and the energies include that. No barrier to that was calculated.", "Other bonds changed too, or an inhibitor was pushed up, and the energies include that."]}}, "log10_rate_of_the_fastest_reaction_per_site_per_second": {"r²SCAN+rVV10": [-27.7, -23.5, -20.6], "rev-vdW-DF2": [-27.5, -23.3, -20.4], "optB88-vdW": [-22.1, -19.0, -16.8], "HSE06-D3(BJ)": [-28.5, -24.1, -21.1], "ωB97M-V": [-26.0, -22.1, -19.4], "spread": [6.4, 5.1, 4.3]}}}, "precursor_on_a_layer_with_one_molecule_missing": {"Ru(0001)": {"cell": "1.57 nm², with 126 atoms in the slab and its layer, 2×2 k-points and a cutoff of 510 eV", "not_searched": ["No further reaction was searched, since in the learned potential the precursor reacts freely with the face itself."], "whole_molecule": {"held_by": "bonding of its Hf to the face's Ru and bonding of its N to the face's Ru", "shortest_distances_Å": {"its N to the face's Ru": 2.21, "its Hf to the face's Ru": 2.99}, "height_of_its_Hf_above_the_undisturbed_layer's_highest_heavy_atom_Å": 0.5, "bader_charge_of_the_bound_molecule_e": 0.03, "binding_energy_eV": {"r²SCAN+rVV10": -2.56, "rev-vdW-DF2": -1.83, "optB88-vdW": -1.83, "spread": "0.73 eV (29%)"}, "vibrations": "estimated", "desorption": {"log10_prefactor_per_second_at_250_C": 24.7, "log10_rate_constant_per_second": {"r²SCAN+rVV10": [-5.2, 0.5, 4.4], "rev-vdW-DF2": [3.5, 7.6, 10.3], "optB88-vdW": [3.5, 7.6, 10.3], "spread": [8.7, 7.1, 5.9]}}}, "fastest_reaction_by_r²SCAN+rVV10_at_250_C": {"equation": "HfCp(NMe₂)₃ → C₁₁H₂₂HfN₃* + H*, by C–H scission", "sort": "scission of one of its C–H bonds", "lengths_at_its_top_Å": {"C–H, parting": 1.45}, "barrier_eV": {"r²SCAN+rVV10": 0.47, "rev-vdW-DF2": 0.46, "optB88-vdW": 0.55, "spread": "0.09 eV (19%)"}, "top_eV": {"r²SCAN+rVV10": -2.09, "rev-vdW-DF2": -1.37, "optB88-vdW": -1.28, "spread": "0.81 eV (39%)"}, "reaction_energy_eV": {"r²SCAN+rVV10": -3.21, "rev-vdW-DF2": -2.42, "optB88-vdW": -2.29, "spread": "0.92 eV (29%)"}, "vibrations": "estimated", "log10_prefactor_per_second_at_250_C": 13.2}, "log10_rate_of_the_fastest_reaction_per_site_per_second": {"r²SCAN+rVV10": [4.1, 4.1, 4.0], "rev-vdW-DF2": [4.1, 4.1, 3.5], "optB88-vdW": [4.1, 4.0, 2.9], "spread": [0.0, 0.1, 1.1]}}, "HfO₂": {"note": "These take the layer as given, though r²SCAN+rVV10 doesn't show it to stay at 150 or 250 or 350 °C.", "cell": "1.19 nm², with 149 atoms in the slab and its layer, 1×1 k-points and a cutoff of 540 eV", "not_searched": ["The clean face's reaction O–H* + HfCp(NMe₂)₃ → O–Hf(NMe₂)₃* + CpH wasn't searched here.", "The clean face's reaction HfCp(NMe₂)₃ → Hf(C₅H₅)(NMe₂)₂* + NMe₂* wasn't searched here."], "whole_molecule": {"held_by": "no bond or hydrogen bond, going by distances", "shortest_distances_Å": {"its H to an inhibitor's H": 2.09}, "bader_charge_of_the_bound_molecule_e": 0.0, "binding_energy_eV": {"r²SCAN+rVV10": -0.81, "rev-vdW-DF2": -0.72, "optB88-vdW": -1.07, "HSE06-D3(BJ)": -0.9, "ωB97M-V": -0.94, "spread": "0.35 eV (43%)"}, "vibrations": "estimated", "desorption": {"log10_prefactor_per_second_at_250_C": 19.1, "log10_rate_constant_per_second": {"r²SCAN+rVV10": [10.8, 12.4, "at once"], "rev-vdW-DF2": [11.8, "at once", "at once"], "optB88-vdW": [7.7, 9.9, 11.4], "HSE06-D3(BJ)": [9.7, 11.5, 12.7], "ωB97M-V": [9.3, 11.2, 12.4], "spread": [4.1, null, null]}}}, "fastest_reaction_by_r²SCAN+rVV10_at_250_C": {"equation": "O–H* + HfCp(NMe₂)₃ → O–Hf(C₅H₅)(NMe₂)₂* + HNMe₂", "doubts": ["Some of these results are doubtful; see the notes after them."], "sort": "exchange of its NMe₂ with the face's O–H", "lengths_at_its_top_Å": {"O–H, parting": 1.59, "H–N, forming": 1.06, "Hf–O, forming": 3.18}, "barrier_eV": {"r²SCAN+rVV10": 1.55, "rev-vdW-DF2": 1.42, "optB88-vdW": 1.29, "HSE06-D3(BJ)": 1.64, "ωB97M-V": 1.61, "spread": "0.35 eV (23%)"}, "top_eV": {"r²SCAN+rVV10": 0.74, "rev-vdW-DF2": 0.7, "optB88-vdW": 0.23, "HSE06-D3(BJ)": 0.74, "ωB97M-V": 0.67, "spread": "0.51 eV (69%)"}, "reaction_energy_with_the_by_product_in_the_gas_eV": {"r²SCAN+rVV10": 0.35, "rev-vdW-DF2": 0.34, "optB88-vdW": -0.04, "HSE06-D3(BJ)": 0.26, "ωB97M-V": 0.17, "spread": "0.39 eV (111%)"}, "vibrations": "calculated and estimated", "log10_prefactor_per_second_at_250_C": 10.3, "notes_on_the_results": {"doubts": ["Its saddle wasn't followed down to the reactants and the products.", "The search drew one of the face's own O atoms 2.2 Å up, and the energies include that. No barrier to that was calculated.", "The search drew one of the face's own O atoms 2.3 Å up in the products, and the energies include that. No barrier to that was calculated.", "Other bonds changed too, or an inhibitor was pushed up, and the energies include that."]}}, "log10_rate_of_the_fastest_reaction_per_site_per_second": {"r²SCAN+rVV10": [-15.6, -13.5, -12.2], "rev-vdW-DF2": [-15.0, -13.1, -11.8], "optB88-vdW": [-9.4, -8.6, -8.0], "HSE06-D3(BJ)": [-15.5, -13.5, -12.2], "ωB97M-V": [-14.7, -12.8, -11.6], "spread": [6.2, 4.9, 4.2]}, "other_reactions": [{"equation": "[C₆H₅N]H* + HfCp(NMe₂)₃ → [C₆H₅N]Hf(C₅H₅)(NMe₂)₂* + HNMe₂, where the inhibitor's group is in square brackets", "doubts": ["Some of these results are doubtful; see the notes after them."], "r²SCAN+rVV10": {"reaction_energy_with_the_by_product_in_the_gas_eV": 0.07}, "notes_on_the_results": {"doubts": ["Its saddle wasn't followed down to the reactants and the products.", "Other bonds changed too, or an inhibitor was pushed up, and the energies include that."]}}]}}, "comparison": {"about": "These are calculated steps on ideal slabs, and no forecast of whether or where a film grows, even where the methods agree. A rule that we built on such steps called 22 of 50 published cases of selective deposition rightly (44%), where always saying “no selectivity” gets 25. What follows comes from the same states as the rates above. The precursor's uptake is how often an empty site gains it for at least a second. Where the bound molecule stays that long, every collision is assumed to count, less any that a calculated saddle before that state turns back. Otherwise it's the collisions times the chance of its likeliest reaction that leaves its central atom there. It has a range where a product can fall back or carry that atom off, or where the whole molecule, if it ignored its neighbours, would fill most sites but leaves within a second, as the further step that uses that state up takes a second or no time. Where r²SCAN+rVV10 has a by-product leave within that second, its calculated exit is the further step, and gives no range. By our own criterion the inhibitor stays where a lone molecule takes the layer's form within 100 s at 100 Pa, and then can't return to the gas within a second. A form that loses an H to a metal, or an acidic one to a bare metallic nitride's N or a metal's adsorbed O (whose hop to the metal is assumed), stays instead unless it's over 0.2 eV uphill in free energy, with that H adsorbed or gone as H₂ at 0.1 Pa, and always where we lack the H's energy. The layer is then taken to be complete, unless heat removes one of its molecules, or takes one over the top of a scission on a metal (other than a β hydrogen's), within a second, which may only thin it, and the precursor then has no rate. Nor has it where a form that wouldn't last crosses such a top, or loses one of two fragments other than H, sooner than it returns to the gas. Otherwise, where no form stays the surface is taken to be clean, though a few molecules may still break there, and where only another form does, whose layer wasn't calculated, the precursor has no rate. A layer is full by our own cut-off on what a further molecule gains, and a missing molecule's site is as it was before the inhibitor came. Further bonds, cross-links and reactions of a molecule's leftover ligands are left out, and only a few sorts of loss were searched. A form that has given off a by-product is assumed not to return, though on a hydroxylated oxide it might, by taking a neighbouring OH's proton.", "the_inhibitor's_fate": {"Ru(0001)": {"note": "These leave out its decomposition, which has no calculated rate.", "r²SCAN+rVV10": ["stays unless it decomposes", "stays unless it decomposes", "stays unless it decomposes"], "rev-vdW-DF2": ["stays unless it decomposes", "stays unless it decomposes", "stays unless it decomposes"], "optB88-vdW": ["stays unless it decomposes", "stays unless it decomposes", "stays unless it decomposes"]}, "HfO₂": {"r²SCAN+rVV10": ["thins or decomposes", "thins or decomposes", "thins or decomposes"], "rev-vdW-DF2": ["thins or decomposes", "thins or decomposes", "thins or decomposes"], "optB88-vdW": ["thins or decomposes", "thins or decomposes", "thins or decomposes"], "HSE06-D3(BJ)": ["thins or decomposes", "thins or decomposes", "thins or decomposes"], "ωB97M-V": ["reacts too slowly to stay", "thins or decomposes", "thins or decomposes"]}}, "log10_of_the_precursor's_uptake_on_Ru(0001)_over_that_on_HfO₂": {"without the inhibitor": {"r²SCAN+rVV10": [0.0, 0.0, 0.0], "rev-vdW-DF2": [0.0, 0.0, 0.3], "optB88-vdW": [0.0, 0.0, 0.0], "spread": [0.0, 0.0, 0.3]}}, "at_250_C": {"the inhibitor": "By r²SCAN+rVV10, on Ru(0001) the inhibitor stays unless it decomposes, and on HfO₂ it thins or decomposes. On Ru(0001) one more molecule would still lower the free energy, by about 0.2 eV, so a real layer may be denser, and may block better. On Ru(0001) no rate is given for the layer's loss by heat. On HfO₂ heat removes a better-held molecule of the layer in very roughly 10^-5 s (C₆H₆N* + H* → aniline, +1.1 eV). What that leaves can differ from the calculated gap. On HfO₂ H₂O removes a better-held molecule of the layer in very roughly 10^-4 s (C₆H₆N* + H₂O → aniline + OH*, -0.2 eV). What that leaves can differ from the calculated gap.", "without the inhibitor": "By r²SCAN+rVV10, on Ru(0001) the precursor binds by 3.5 eV and stays, and is assumed to be taken up at every collision, which is an upper limit, as any barrier on its way in is left out. On HfO₂ the precursor is taken up by reacting (O–H* + HfCp(NMe₂)₃ → O–Hf(C₅H₅)(NMe₂)₂* + HNMe₂), at about 10^4 s⁻¹. Its calculated uptake is within tenfold on the two by all 3 methods. It's over 1 s⁻¹ on both by all 3 methods."}}, "run_times": {"about": "Measured hours of all the calculations that this pair draws on, most of which other records share. A card is a GPU.", "programs": ["dft", "dft", "PET-MAD-S 1.6.0", "simple-dftd3 1.7"], "r²SCAN+rVV10": {"core_hours": 1605.37, "card_hours": 0.13}, "rev-vdW-DF2": {"core_hours": 174.95}, "optB88-vdW": {"core_hours": 188.69}, "HSE06-D3(BJ)": {"core_hours": 33.87, "card_hours": 0.3}, "ωB97M-V": {"core_hours": 98.92, "card_hours": 0.68}, "searches, and other runs": {"core_hours": 758.49, "card_hours": 0.4}}}